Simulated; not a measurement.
{"material": "amorphous Hf₅₆Al₃₅La₉ oxide", "family": "amorphous high-κ oxides", "design": {"base": "Hf", "second": "Al", "second_percent": 35, "third": "La", "third_percent": 9, "fourth": null, "fourth_percent": 0, "nitrogen": 0}, "nominal_atomic_percent": {"Al": 12.59, "Hf": 20.14, "La": 3.24, "O": 64.03}, "method": "One cell of this glass, which learned potentials quenched from the melt and DFT then relaxed. One cell's values scatter about the glass's. Springs kept the hot anions from pairing. So fast a quench leaves more disorder than a real glass has, and the composition may really crystallise or unmix. VASP then calculated the cells in r²SCAN+rVV10 at one k-point, without spin. A cell counts as relaxed if no force is over 0.15 eV/Å. A learned potential proposes how the ions follow a strain or a field, and directions in which it slides are pinned. That can leave one cell's modulus a fifth too high. The moduli are Voigt's averages, an upper bound. Neighbours are counted within 1.32 times the cation's usual distance to its three nearest anions, and their means are over the cations. The mean bond length averages each kind of bond's median. The formation energy is from the elements' crystals and molecules, whose runs had their own cutoff and k-meshes, with no correction. The electrons' responses are plain r²SCAN's. The spectrum is of independent electrons on a finer mesh, with the empty bands raised by HSE06's shift. Tauc's line is fitted where α is 30,000 to 200,000 per cm, and no gap is given where it ends well below the cells' lowest transitions. The index is at 633 nm, from ε∞ in a finite field, with that spectrum's dispersion.", "check_against_measurements": {"summary": "Against measurements on dense films and bulk glasses of oxides and oxynitrides, this method's mean error, and its root-mean-square error in a change, were: density 1% low and 5% (45 cases); Young's modulus 18% low and 21% (29 cases); index 1% high and 3% (34 cases); dielectric constant κ 3% low and 37% (76 cases); Tauc gap 13% low and 23% (31 cases, and 1 with no value). Over amorphous materials of all sorts, they were 1% high and 2% for 50 bond lengths, and 1% high and 13% for 53 coordination numbers. No formation energy or thermal conductivity was compared.", "properties": {"density": {"bar": "met", "least_change_taken_as_resolved": "12%"}, "Young's modulus": {"bar": "missed, with an error in a change of 21% (23% among films), against a bar of 11% and 64% for predicting no change", "least_change_taken_as_resolved": "26%"}, "refractive index": {"bar": "missed, with an error in a change of 4.1% among films, against a bar of 3.5% and 19% for predicting no change", "least_change_taken_as_resolved": "7%"}, "dielectric constant κ": {"bar": "missed, with an error in a change of 37% (45% among films), against a bar of 15% and 90% for predicting no change", "least_change_taken_as_resolved": "57%"}, "Tauc gap": {"bar": "missed, with an error in a change of 23%, against a bar of 9% and 39% for predicting no change", "least_change_taken_as_resolved": "26%"}, "mean bond length": {"bar": "missed, with an error in a change of 2.7% among films, against a bar of 2% and 22% for predicting no change", "least_change_taken_as_resolved": "4%"}, "mean coordination number": {"bar": "missed, with an error in a change of 13% (15% among films), against a bar of 10% and 69% for predicting no change", "least_change_taken_as_resolved": "17%"}}}, "atoms_in_the_cell": {"Al": 13, "Hf": 21, "La": 3, "O": 66}, "density_g_per_cm3": 7.654, "youngs_modulus_gpa": 133.91, "mean_coordination": 5.946, "mean_bond_length_angstrom": 2.078, "formation_energy_ev_per_atom": -3.566, "static_dielectric_constant": 17.798, "refractive_index": 2.001, "tauc_gap_ev": 5.432, "bulk_modulus_gpa": 136.149, "shear_modulus_gpa": 50.113, "electronic_dielectric_constant": 3.902, "hse06_gap_between_levels_at_gamma_ev": 5.267, "failures": [], "structure_from_the_learned_potential": {"cubic_cell_side_angstrom": 10.713, "positions_angstrom": {"Al": [[7.668, 0.008, 5.064], [4.68, 7.883, 3.12], [6.923, 7.047, 1.093], [0.265, 4.55, 5.553], [3.975, 0.143, 3.684], [7.82, 3.247, 4.905], [0.775, 2.561, 8.336], [5.972, 5.645, 4.079], [1.744, 7.29, 2.13], [5.172, 7.507, 8.686], [3.666, 9.074, 0.509], [0.978, 10.122, 2.539], [4.266, 5.415, 6.6]], "Hf": [[5.038, 0.954, 9.563], [6.793, 10.552, 1.561], [8.224, 2.189, 8.553], [2.446, 2.512, 5.745], [7.856, 9.472, 8.229], [4.789, 4.281, 9.723], [10.166, 0.675, 0.016], [9.332, 7.125, 5.711], [2.579, 9.429, 8.524], [1.379, 5.587, 8.308], [9.101, 5.244, 3.188], [0.225, 8.227, 10.148], [2.81, 4.554, 2.861], [4.598, 9.691, 6.402], [0.459, 4.315, 0.42], [9.151, 9.027, 2.712], [7.758, 3.602, 0.766], [2.566, 1.612, 0.997], [5.544, 2.769, 2.625], [10.036, 1.851, 3.343], [5.624, 2.126, 6.526]], "La": [[8.457, 6.014, 8.892], [2.114, 7.659, 5.364], [0.146, 0.07, 6.3]], "O": [[10.326, 10.468, 3.716], [7.529, 9.779, 3.614], [1.148, 3.761, 6.902], [3.864, 8.037, 7.267], [6.096, 6.859, 2.759], [7.606, 5.198, 4.686], [8.48, 1.491, 4.603], [8.204, 5.703, 1.234], [1.414, 7.665, 8.551], [6.017, 8.887, 7.83], [6.094, 2.721, 4.622], [0.754, 10.051, 9.331], [3.274, 10.678, 10.515], [9.654, 3.649, 4.61], [4.788, 4.584, 3.288], [2.553, 5.853, 6.698], [8.055, 7.461, 7.185], [2.135, 3.634, 1.164], [8.771, 0.231, 9.372], [7.411, 3.947, 9.441], [0.638, 1.15, 1.815], [4.96, 6.355, 5.287], [0.039, 6.19, 10.258], [4.138, 3.63, 6.242], [10.545, 9.484, 1.105], [0.949, 8.425, 3.174], [3.778, 0.975, 5.27], [5.119, 5.731, 8.153], [3.965, 8.345, 9.673], [6.691, 0.925, 8.178], [2.094, 8.215, 0.709], [1.87, 1.5, 7.388], [10.692, 8.43, 5.912], [7.474, 3.013, 6.708], [6.364, 6.952, 10.102], [7.617, 3.551, 2.849], [7.77, 8.618, 1.295], [0.86, 1.746, 4.661], [8.833, 7.302, 3.625], [2.687, 10.608, 2.492], [3.484, 2.47, 2.772], [2.305, 9.705, 6.501], [6.131, 10.281, 10.441], [1.066, 1.943, 10.144], [10.219, 5.717, 6.95], [9.962, 1.908, 7.688], [5.405, 0.683, 2.825], [8.555, 10.077, 6.459], [9.187, 2.507, 10.468], [1.835, 4.181, 4.494], [4.878, 8.918, 1.727], [2.858, 4.902, 9.488], [1.107, 5.689, 1.953], [9.938, 3.696, 1.929], [4.096, 2.413, 10.666], [6.112, 0.208, 5.784], [5.122, 2.79, 8.456], [9.1, 8.287, 9.399], [10.614, 5.928, 4.485], [4.225, 9.129, 4.367], [8.772, 0.528, 1.705], [3.215, 6.813, 3.012], [5.74, 4.283, 0.818], [6.618, 1.892, 0.971], [4.11, 0.129, 7.989], [0.184, 4.084, 9.128]]}}, "structure_relaxed_by_dft": {"cubic_cell_side_angstrom": 10.653, "positions_angstrom": {"Al": [[7.633, 10.589, 5.113], [4.578, 7.778, 3.046], [6.863, 6.855, 1.127], [0.328, 4.524, 5.636], [3.955, 0.076, 3.61], [7.8, 3.205, 4.881], [0.944, 2.498, 8.307], [5.972, 5.613, 4.038], [1.576, 7.261, 2.097], [4.984, 7.431, 8.57], [3.548, 9.042, 0.496], [0.945, 10.128, 2.563], [4.285, 5.337, 6.503]], "Hf": [[5.069, 1.107, 9.614], [6.733, 10.412, 1.443], [8.218, 2.326, 8.51], [2.425, 2.413, 5.647], [7.579, 9.687, 8.434], [4.971, 4.441, 9.75], [10.198, 0.68, 0.008], [9.365, 7.096, 5.714], [2.548, 9.532, 8.427], [1.533, 5.639, 8.34], [9.367, 5.293, 3.18], [0.118, 8.179, 9.995], [2.853, 4.485, 2.886], [4.581, 9.629, 6.347], [0.232, 4.393, 0.419], [9.072, 8.975, 2.673], [7.786, 3.501, 0.867], [2.53, 1.705, 0.987], [5.537, 2.699, 2.62], [9.844, 1.845, 3.32], [5.582, 2.129, 6.529]], "La": [[8.148, 6.029, 8.652], [2.102, 7.632, 5.362], [0.026, 0.113, 6.287]], "O": [[10.186, 10.407, 3.684], [7.465, 9.74, 3.587], [1.241, 3.653, 6.869], [3.77, 8.002, 7.233], [6.011, 6.798, 2.72], [7.587, 5.018, 4.376], [8.527, 1.429, 4.833], [8.193, 5.563, 1.326], [1.412, 7.7, 8.514], [6.014, 8.686, 7.741], [6.074, 2.668, 4.631], [0.647, 10.015, 9.23], [3.346, 0.068, 10.507], [9.651, 3.673, 4.619], [4.795, 4.494, 3.323], [2.586, 5.793, 6.658], [7.769, 6.943, 6.764], [1.945, 3.782, 1.214], [8.705, 0.464, 9.403], [7.305, 3.946, 9.483], [0.588, 1.185, 1.831], [4.888, 6.335, 5.179], [10.514, 6.14, 9.978], [4.107, 3.569, 6.171], [10.468, 9.437, 1.066], [0.962, 8.446, 3.196], [3.785, 0.914, 5.183], [5.249, 5.701, 7.967], [3.904, 8.41, 9.582], [6.676, 1.043, 8.152], [1.992, 8.133, 0.652], [1.923, 1.363, 7.355], [0.014, 8.451, 6.037], [7.437, 3.114, 6.707], [6.092, 6.606, 10.16], [7.658, 2.896, 2.812], [7.699, 8.457, 1.248], [0.831, 1.692, 4.613], [8.866, 7.277, 3.661], [2.651, 10.57, 2.427], [3.426, 2.474, 2.778], [2.327, 9.696, 6.408], [6.229, 10.1, 10.164], [1.179, 1.744, 10.058], [10.25, 5.662, 7.001], [9.978, 2.034, 7.713], [5.351, 0.638, 2.702], [8.414, 9.919, 6.569], [9.365, 2.772, 10.376], [1.836, 4.14, 4.476], [4.801, 8.85, 1.673], [3.16, 5.294, 9.509], [0.485, 5.897, 1.939], [9.855, 3.603, 2.018], [4.043, 2.588, 0.016], [6.082, 0.21, 5.794], [5.073, 2.869, 8.456], [8.902, 8.315, 9.199], [0.081, 5.96, 4.586], [4.178, 9.024, 4.295], [8.663, 0.494, 1.645], [3.089, 6.673, 2.86], [5.836, 4.198, 1.021], [6.488, 1.742, 0.655], [4.219, 0.16, 7.955], [0.805, 3.991, 9.229]]}}, "run_times": ["melt and quench on the learned potential PET-MAD-S 1.6 (with VASP's single points, to correct its pressure), 6 runs (100 to 103 atoms): 4,458 to 4,874 s each on 4 vCPUs (Intel Xeon).", "r²SCAN+rVV10 relaxation in VASP, 6 runs (100 to 103 atoms): 289 to 1,548 s each on 16 vCPUs (AMD EPYC, Intel Xeon).", "r²SCAN response to a field in VASP, 4 runs (100 to 103 atoms): 1,032 to 1,963 s each on 16 vCPUs (AMD EPYC, Intel Xeon).", "r²SCAN+rVV10 force constants in VASP, 4 runs (100 to 103 atoms): 885 to 1,103 s each on 16 vCPUs (AMD EPYC, Intel Xeon).", "r²SCAN+rVV10 elastic constants in VASP, 6 runs (100 to 103 atoms): 1,035 to 1,736 s each on 16 vCPUs (AMD EPYC, Intel Xeon).", "HSE06 levels in VASP, 4 runs (100 to 103 atoms): 265 to 372 s each on 16 vCPUs (AMD EPYC, Intel Xeon).", "r²SCAN optical spectrum in VASP, 4 runs (100 to 103 atoms): 688 to 1,222 s each on 16 vCPUs (AMD EPYC, Intel Xeon)."]}